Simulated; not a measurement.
{"reaction": "As(iPr)Cl2 → AsCl2 + iPr", "what": "Loss of iPr from dichloro(isopropyl)arsine as a radical, in the gas", "ligands": {"iPr": "isopropyl"}, "about": "Each species is calculated as one uncharged molecule in vacuum, in its lowest form found, whatever its form in a real solid, liquid or vapour. Molecules are chosen to fill series, and some have never been made.", "series": ["Loss of iPr from M(iPr)Cl2 as a radical, in the gas", "Loss of X from AsCl2X as a radical, in the gas", "Loss of iPr from As(iPr)Z2 as a radical, in the gas"], "method": {"program": "The DFT code, in Gaussian basis sets, with all electrons and scalar relativity (X2C).", "structures": "Shapes, conformers and spins were searched with the learned potential OrbMol-v2. The lowest few of each spin were then relaxed in PBE0-D3(BJ), which also gave the harmonic vibrations. That used x2c-TZVPPall on C and H, and the energies' basis on other atoms.", "energies": "Single points on those structures, each with a search for lower electronic states, in x2c-TZVPPall (quadruple zeta from K on) with added diffuse functions, and with no counterpoise correction. Open shells are unrestricted, and so is a singlet where that lowers it. Each species has the spin that is lowest in ωB97M-V, which is the main method. ωB97M(2) is a double hybrid.", "CCSD(T)": "On restricted Hartree–Fock orbitals, in x2c-TZVPPall, plus MP2's change on going to x2c-QZVPPall with added diffuse functions. Hf to Hg instead have cc-pwCVTZ-PP and cc-pwCVQZ-PP, with core potentials. The valence is correlated, with any shells just under it, and the rest is frozen. It isn't extrapolated to a complete basis.", "thermal_terms": "An ideal gas at 1 bar, of rigid rotors with PBE0-D3(BJ)'s unscaled harmonic vibrations. The entropy of modes under about 100 cm⁻¹ is damped by Grimme's formula. Only one conformer counts, so entropies and free energies of floppy molecules are rough. All the methods share these terms, and the spin–orbit shift.", "charges_and_bond_orders": "Intrinsic charges and spin populations come from the DFT code's own form of intrinsic atomic orbitals, and bond orders are Wiberg–Mayer indices in similar orbitals.", "spin_orbit_coupling": "Only degenerate radicals' first-order lowering is counted, from their PBE0 orbitals, or for a free atom from the DFT code's built-in PBE atom."}, "check_against_measurements": "On 36 measured main-group bond enthalpies (nearly all to H, halogens or alkyls, and none of them to Ga or In), ωB97M-V is off by a mean of 10 kJ/mol (3.1%), and passes the marks that were set beforehand. Its changes between like molecules are 18% off, and 40 of the 40 clear ones have the right sign. The other methods' mean errors are PBE0-D3(BJ) 4.7% on 39, r²SCAN-D4 5.4% on 39, ωB97M(2) 3.3%, CCSD(T) 3.3% on 38. Cases that the two ωB97M functionals were probably fitted to don't count for those.", "check_of_the_search": "Of 139 random reactions that were searched again, with 2.5 times the effort and other random starts, 0 of 263 species and 2 of 32 saddles came out over 4 kJ/mol lower. The largest fall in a barrier was 41 kJ/mol (13%). The reaction enthalpies moved by a mean of 0.1 kJ/mol (0.04%). That leaves out 1 whose repeat hadn't ended.", "products_less_reactants": {"enthalpy_at_298_K_kJ_per_mol": {"ωB97M-V": 244.6, "PBE0-D3(BJ)": 236.3, "r²SCAN-D4": 219.8, "ωB97M(2)": 257.2, "CCSD(T)": 253.2}, "agreement": "The 5 values agree on its sign. They span 37 kJ/mol, or 15% of ωB97M-V's.", "its_parts_kJ_per_mol": {"ωB97M-V electronic energy": 257.8, "spin–orbit shift": 0.0, "PBE0-D3(BJ) zero-point energy": -16.6, "heating to 298 K": 3.4}, "PBE0-D3(BJ)_entropy_at_298_K_J_per_mol_K": 191, "ωB97M-V_Gibbs_energy_at_1_bar_kJ_per_mol": {"298 K": 188, "500 K": 149, "700 K": 110}, "D3(BJ)_dispersion's_part_of_PBE0's_value_kJ_per_mol": 16.8}, "the_broken_bond_in_PBE0-D3(BJ)": {"ligand": "iPr", "distances_Å": {"As–C": 1.977}, "bond_order": 0.92, "relaxed_force_constant_N_per_m": 211, "ligand's_intrinsic_charge_e": -0.1, "ligand's_Bader_charge_e": -0.17, "electronic_energy_to_part_the_unrelaxed_fragments_kJ_per_mol": 278, "their_relaxation_afterwards_kJ_per_mol": {"the rest": -1, "the ligand": -27}}, "ceilings_on_the_rate": {"method": "A rough ceiling, as no path was searched: the equilibrium constant, times the rate at which the two products would rejoin if every collision of hard spheres 5 Å across did so, and at most kT/h. A barrier to rejoining, a change of spin or the need to line up makes the real rate lower, perhaps by powers of ten. It's the forward rate alone, in the high-pressure limit, so a small molecule at a reactor's pressure can be far slower, and a surface far faster. The rates aren't checked against measurements, and an error of 10 kJ/mol changes one 8-fold at 300 °C. The methods share their entropies, whose error can be tenfold too, and isn't in the spread.", "200 °C": {"log10_of_the_rate_per_s": {"ωB97M-V": -7.2, "PBE0-D3(BJ)": -6.2, "r²SCAN-D4": -4.4, "ωB97M(2)": -8.5, "CCSD(T)": -8.1}, "spread_across_methods_in_powers_of_ten": 4.1, "in_ωB97M-V": {"set_by": "the products' parting", "ΔH_kJ_per_mol": 244, "log10_of_the_prefactor_of_exp(−ΔH/RT)_per_s": 19.7}}, "300 °C": {"log10_of_the_rate_per_s": {"ωB97M-V": -2.5, "PBE0-D3(BJ)": -1.7, "r²SCAN-D4": -0.2, "ωB97M(2)": -3.6, "CCSD(T)": -3.3}, "spread_across_methods_in_powers_of_ten": 3.4, "in_ωB97M-V": {"set_by": "the products' parting", "ΔH_kJ_per_mol": 243, "log10_of_the_prefactor_of_exp(−ΔH/RT)_per_s": 19.6}}, "400 °C": {"log10_of_the_rate_per_s": {"ωB97M-V": 0.8, "PBE0-D3(BJ)": 1.4, "r²SCAN-D4": 2.7, "ωB97M(2)": -0.2, "CCSD(T)": 0.1}, "spread_across_methods_in_powers_of_ten": 2.9, "in_ωB97M-V": {"set_by": "the products' parting", "ΔH_kJ_per_mol": 242, "log10_of_the_prefactor_of_exp(−ΔH/RT)_per_s": 19.5}}}, "species": [{"species": "As(iPr)Cl2", "name": "dichloro(isopropyl)arsine", "formula": "C3H7AsCl2", "spin": "singlet", "starts_relaxed": {"by the learned potential": 24, "by DFT, until clearly higher": 2}, "in_PBE0-D3(BJ)": {"bonds_to_the_centre": [{"ligand": "iPr", "count": 1, "distances_Å": {"As–C": 1.977}, "bond_order": 0.92, "relaxed_force_constant_N_per_m": 211, "ligand's_intrinsic_charge_e": -0.1}, {"ligand": "Cl", "count": 2, "distances_Å": {"As–Cl": 2.186}, "bond_order": 0.89, "relaxed_force_constant_N_per_m": 216, "ligand's_intrinsic_charge_e": -0.31}], "angles_degrees": {"C–As–Cl": [98], "Cl–As–Cl": [100]}, "centre's_charge_e": {"intrinsic": 0.71, "Bader": 1.17}, "dipole_moment_D": 2.91, "highest_filled_level_eV": -7.49, "orbital_gap_eV": 6.14, "zero_point_energy_kJ_per_mol": 253.5, "entropy_at_298_K_J_per_mol_K": 396, "strongest_harmonic_infrared_bands_[cm⁻¹,km/mol]": [[383, 68], [405, 34], [3037, 25], [3048, 26], [3112, 23]], "atoms_Å": "As 0.000 0.000 0.000; C -0.601 0.801 -2.788; C 0.277 -0.106 -1.954; C 0.148 -1.573 -2.338; H -0.327 0.710 -3.843; H -0.496 1.846 -2.498; H -1.651 0.521 -2.688; H 1.325 0.207 -2.038; H -0.885 -1.912 -2.232; H 0.438 -1.713 -3.382; H 0.784 -2.222 -1.730; Cl -2.172 -0.249 0.017; Cl 0.151 2.168 0.219"}}, {"species": "AsCl2", "name": "arsenic dichloride", "formula": "AsCl2", "spin": "doublet", "⟨S²⟩_in_ωB97M-V": 0.753, "starts_relaxed": {"by the learned potential": 8, "by DFT, until clearly higher": 3}, "in_PBE0-D3(BJ)": {"bonds_to_the_centre": [{"ligand": "Cl", "count": 2, "distances_Å": {"As–Cl": 2.158}, "bond_order": 1.02, "relaxed_force_constant_N_per_m": 240, "ligand's_intrinsic_charge_e": -0.25}], "angles_degrees": {"Cl–As–Cl": [101]}, "centre's_charge_e": {"intrinsic": 0.51, "Bader": 0.94}, "centre's_intrinsic_spin_population": 0.87, "dipole_moment_D": 1.55, "highest_filled_level_eV": -6.62, "orbital_gap_eV": 3.27, "zero_point_energy_kJ_per_mol": 5.9, "entropy_at_298_K_J_per_mol_K": 300, "strongest_harmonic_infrared_bands_[cm⁻¹,km/mol]": [[161, 1], [402, 94], [425, 27]], "atoms_Å": "As 0.000 0.000 0.000; Cl -0.636 -0.340 2.035; Cl 1.791 -1.202 -0.069"}}, {"species": "iPr", "name": "isopropyl radical", "formula": "C3H7", "smiles": "C[CH]C", "spin": "doublet", "⟨S²⟩_in_ωB97M-V": 0.754}], "run_times": ["search over shapes, conformers and spins, with the learned potential OrbMol-v2, 3 runs (3 to 13 atoms): 11 to 36 s each on 4 vCPUs (AMD EPYC, Intel Xeon).", "PBE0-D3(BJ) relaxations and vibrations, in the DFT code (13 atoms): 149 s on 8 vCPUs (AMD EPYC).", "single points in four functionals, with PBE0's charges and bond orders, in the DFT code (13 atoms): 80 s on 8 vCPUs (Intel Xeon).", "PBE0-D3(BJ) relaxations and vibrations, in the DFT code, 2 runs (3 to 10 atoms): 15 to 106 s each on 4 vCPUs (AMD EPYC).", "single points in four functionals, with PBE0's charges and bond orders, in the DFT code, 2 runs (3 to 10 atoms): 28 to 32 s each on 4 vCPUs (AMD EPYC).", "CCSD(T) in a triple-zeta basis, and MP2 in a quadruple-zeta one, in the DFT code (13 atoms): 81 s on 16 vCPUs (AMD EPYC).", "CCSD(T) in a triple-zeta basis, and MP2 in a quadruple-zeta one, in the DFT code (3 atoms): 23 s on 4 vCPUs (AMD EPYC).", "CCSD(T) in a triple-zeta basis, and MP2 in a quadruple-zeta one, in the DFT code (10 atoms): 24 s on 8 vCPUs (AMD EPYC).", "PBE0-D3(BJ) single points of the two unrelaxed fragments, in the DFT code (3 atoms): 6 s on 4 vCPUs (AMD EPYC)."]}